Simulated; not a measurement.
{"formula": "SrMg2O3", "space_group": "Immm", "property": "lattice thermal conductivity", "of": {"temperature_K": 600}, "method": {"name": "the phonons' Boltzmann equation with three-phonon, four-phonon and isotope scattering, and wave-like tunnelling between branches, on forces from r²SCAN", "program": "The DFT code, phono3py 4.13 and FourPhonon 1.3, with our own scripts for the force constants", "known_error": "In our test of r²SCAN near 300 K on 7 crystals with such strongly damped phonons, it was typically a factor of 1.4 from the measured value, and mostly too low."}, "notes": ["The crystal is taken as perfectly ordered, and any mixing of its elements on one kind of site, as in a solid solution, would usually lower the conductivity, and greatly if their masses differ widely.", "The conductivity is a mean over directions, for the perfect lattice as it is at 0 K, whether or not that survives to this temperature.", "The force constants were fitted to the forces in 156 randomly displaced supercells, with Born charges found by perturbation theory with r²SCAN.", "The strongest bonds set the cubic forces' share, which says little of a loosely held atom.", "The carriers' medians are weighted by the heat that each mode carries, and that of the free path needn't be the product of the other two. These medians follow whichever modes still carry the heat, so more scattering can raise them.", "Branches are counted from the lowest at each wavevector.", "The phonons' mesh has 1,950 wavevectors, and a listed mode's share of the heat is that of all its equivalent wavevectors together. The modes nearest Γ also stand for the longer waves that the mesh misses, so their shares, and those of the lowest frequencies, depend on the mesh. The four-phonon rates are sampled at random, so the lifetime and share of a mode that is scattered mostly that way can be far off.", "Tunnelling between branches is in the conductivity, and is left out of the shares of the heat and of the medians.", "The grains' walls are taken to scatter every phonon. The values by axis within one grain have the bulk crystal's tunnelling.", "An element's sites are numbered in the order in which the structure lists them.", "Wavevectors q are in the reciprocal axes of the conventional cell.", "The remaining notes are on the crystal's structure and ground state.", "The gap in r²SCAN is typically 20 to 30% too narrow, by our tests."], "caution": "Some of these results are doubtful; see the notes after them.", "structure": {"cell": {"a": 3.354, "b": 4.139, "c": 10.55}, "sites": [["Sr", "2a", 0, 0, 0], ["Mg", "4i", 0, 0, 0.3104], ["O", "2c", 0.5, 0.5, 0], ["O", "4j", 0.5, 0, 0.2014]], "relaxed_in": "r²SCAN", "starting_structure": "a calculated one from the Open Quantum Materials Database"}, "values": {"conductivity_W_per_m_K": 5.5, "conductivity_by_axis_W_per_m_K": {"a": 5.2, "b": 6.7, "c": 4.7}, "isotopically_pure_conductivity_W_per_m_K": 5.6, "conductivity_in_100_nm_grains_W_per_m_K": 4.3, "conductivity_by_axis_within_one_100_nm_grain_W_per_m_K": {"a": 4.6, "b": 5.1, "c": 3.3}, "frequency_below_which_heat_is_carried_in_100_nm_grains_cm-1": {"50%": 227, "90%": 453}, "percent_of_heat_by_the_lowest_three_branches_in_100_nm_grains": 39, "lattice_thermal_diffusivity_mm2_per_s": 1.7, "isochoric_heat_capacity_MJ_per_m3_K": 3.18, "heat_carriers": {"median_free_path_nm": 3.5, "median_speed_km_per_s": 3.8, "median_lifetime_ps": 1.1, "percent_of_heat_capacity_that_carries_half_the_heat": 3.3}, "frequency_below_which_heat_is_carried_cm-1": {"50%": 130, "90%": 430}, "percent_of_heat_by_frequency_cm-1": {"0 to 50": 27, "50 to 100": 18, "100 to 150": 8, "150 to 200": 5, "200 to 250": 8, "250 to 300": 7, "300 to 350": 7, "350 to 400": 7, "400 to 450": 6, "450 to 500": 5, "over 500": 3}, "percent_of_heat_by_branch": {"1": 9, "2": 27, "3": 16, "4": 3, "5": 4, "6": 7, "7 to 18": 33}, "modes_that_carry_the_most_heat": [{"branch": 2, "at": "q = (0, 1/13, 0)", "equivalent_wavevectors": 2, "frequency_cm-1": 32, "speed_km_per_s": 5.0, "lifetime_ps": 150, "percent_of_heat": 8.0}, {"branch": 2, "at": "q = (0, 0, 1/5)", "equivalent_wavevectors": 2, "frequency_cm-1": 32, "speed_km_per_s": 5.0, "lifetime_ps": 130, "percent_of_heat": 7.0}, {"branch": 3, "at": "q = (0, 1/13, 1/5)", "equivalent_wavevectors": 4, "frequency_cm-1": 70, "speed_km_per_s": 7.4, "lifetime_ps": 11, "percent_of_heat": 2.3}, {"branch": 3, "at": "q = (1/15, 0, 0)", "equivalent_wavevectors": 2, "frequency_cm-1": 45, "speed_km_per_s": 6.6, "lifetime_ps": 20, "percent_of_heat": 2.0}, {"branch": 3, "at": "q = (0, 0, 1/5)", "equivalent_wavevectors": 2, "frequency_cm-1": 49, "speed_km_per_s": 7.5, "lifetime_ps": 12, "percent_of_heat": 1.5}, {"branch": 1, "at": "q = (1/15, 0, 1/5)", "equivalent_wavevectors": 4, "frequency_cm-1": 40, "speed_km_per_s": 4.2, "lifetime_ps": 16, "percent_of_heat": 1.0}, {"branch": 2, "at": "q = (1/15, 1/13, 0)", "equivalent_wavevectors": 4, "frequency_cm-1": 37, "speed_km_per_s": 4.5, "lifetime_ps": 12, "percent_of_heat": 0.9}, {"branch": 2, "at": "q = (1/15, 1/13, 1/5)", "equivalent_wavevectors": 8, "frequency_cm-1": 50, "speed_km_per_s": 4.3, "lifetime_ps": 7.6, "percent_of_heat": 0.9}], "heat_capacity_weighted_anharmonic_linewidth_percent_of_frequency": 4.3, "cubic_forces_at_classical_thermal_displacements_percent_of_harmonic": 20, "four_phonon_percent_of_heat_carrying_phonons_scattering": 17, "tunnelling_percent_of_conductivity": 10}, "ground_state": {"method": "r²SCAN", "program": "dft", "energy_above_hull_meV_per_atom": 70, "magnetic_order": "none"}, "notes_on_the_results": {"notes": ["The conductivity would be 20% higher without four-phonon scattering, and 1% lower in the relaxation-time approximation.", "Our own correction for the longest sound waves, which phono3py's mesh samples poorly, gives 11% of the conductivity.", "Tunnelling isn't calculated again for the mean values without four-phonon scattering, with one isotope of each element and in grains, but is held at 0.57 W/(m K).", "By the fitted force constants, the lowest optical mode at Γ is 113 cm⁻¹, moving the atoms mostly along a, with 52% of its kinetic energy on Sr, 25% on Mg and 24% on O (20% on O2); and the lowest mode of the waves that double the cell, at the zone-boundary point q = (0, 0, 1), is 68 cm⁻¹, moving the atoms mostly along a, with 89% of its kinetic energy on Sr.", "At 600 K its phonons are strongly damped. Heat then also shifts their frequencies, which is left out, and can change the value by a third or more.", "A separate calculation of its harmonic spectrum, by frozen waves, found no imaginary mode at its own wavevectors.", "The remaining notes are on the crystal's structure and ground state.", "The crystal's relaxation began in space group Pmmn with 12 atoms in the primitive cell, and ended within 0.03 Å of the higher symmetry of space group Immm."]}, "run_times": {"this_property": ["Drawing of randomly displaced supercells: 1 s on 4 vCPUs (Intel Xeon).", "r²SCAN single point, 160 runs: from 6 s (18 atoms, 18 k-points) to 15 s (30 atoms, 18 k-points) on 4 vCPUs (AMD EPYC), summing to 27 min.", "r²SCAN DFPT permittivity and Born charges with their ground state (6 atoms, 144 k-points, further k-points of its own for the field's response): 7 s on 4 vCPUs (Intel Xeon 6975P-C).", "phono3py and FourPhonon, phonon Boltzmann transport with three-phonon scattering and randomly sampled four-phonon processes, after a fit of force constants to given forces (6 atoms, 1,950 three-phonon q-points): 4.0 min on 16 vCPUs (Intel Xeon).", "Together these used 2.9 vCPU-hours."]}}